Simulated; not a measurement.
{"film": "amorphous ZnSnO₃", "gas": "HF", "bond": "Sn–O", "reaction": "Sn–O + HF → Sn–F + H–O", "method": "Plane-wave PAW DFT in VASP 6.6.1, at Γ, in fixed periodic cells with one molecule and no spin. The learned potential PET-MAD, with D3(BJ), proposed paths from each bond's roomiest sides, chose the bonds that DFT repeats, and chose the optimiser's steps. r²SCAN+rVV10 converged every minimum and saddle on its own forces at 400 eV, and relaxed down both sides of each saddle. Vibrations, and the energies that an outcome or a doubt quotes, are also at those settings. The other energies are single points at those structures, at 600 eV and with harder PAW datasets for most non-metals, in r²SCAN+rVV10, r²SCAN, rev-vdW-DF2 and PBE0-D3(BJ), of which the last three may prefer other structures. The top and the products were also tried as a triplet and with opposed spins, in r²SCAN+rVV10.", "cells": "The film is modelled by 6 periodic cells, with no surface, which were chosen from 8 for a low energy and a wide gap. First the learned potential PET-MAD-S 1.6 quenched them from the melt at a median of about 60 K/ps, with springs to keep hot anions from pairing. r²SCAN, in an earlier build of our DFT code, then aged each by keeping whichever of over 100 local disturbances lowered it, and r²SCAN+rVV10 relaxed it to zero stress. This record uses 2 of them, with their atoms relaxed again in VASP.", "atoms_in_a_cell": {"O": 63, "Sn": 21, "Zn": 21}, "check_against_measurements": "These reactions missed our check against the literature, which is thin, and covers only H₂O and H₂ at Si–O, Ge–O, Si–Si and Si–N. With zero-point energies, r²SCAN+rVV10's lowest energies of reaction were 0.5 to 1.6 eV under four measured enthalpies, in silica, a sodium silicate and amorphous silicon, with one sign right. That mean error of 1.1 eV, or 530% of their size, misses both our first mark of 35% and the looser 0.3 eV that replaced it. Looking afterwards, we found each measured value between our lowest and typical ones, so these quickly made cells' most strained bonds are probably weaker than those that such measurements see. Only two of three measured orders were right, as H₂ came out harder to free from silicon than from its nitride. Two barriers met their mark of 25% on average, which says little: H₂'s release from silicon was 36% too high, and SiO₂'s typical barrier for H₂O matched a value that a model only extrapolates from the growth of cracks.", "known_errors": "In 14 such reactions of small molecules, all four functionals put the top too low against CCSD(T), by 0.16 to 0.23 eV on average (12 to 18%). So their agreement doesn't bound the error, and a rate may be 10³ to 10⁴ times too high at 25 °C, though tunnelling would raise the true one. Their energies of reaction were 0.03 to 0.05 eV off (4 to 8%). At 26 bonds in films, none of them a sulphide or selenide, our second DFT code agreed in r²SCAN+rVV10 to about 0.01 eV (1 to 2%). So did a 2×2×2 mesh, but for In₂O₃ and silicon's Si–Si, where it was 0.05 to 0.08 eV higher (3 to 13%). The search can miss the molecule's lowest pose near a bond, which leaves a barrier too low. The rest is by the learned potential. In a cell twice as wide, tops moved by 0.05 eV on average (3%) and products by 0.08 eV (13%), mostly down. The choice of random bonds leaves a typical value unsure by about 0.2 eV (11% of a top, and 27% of an energy of reaction), and a lowest value depends on these cells' few most strained bonds. The search is less sure in a film with a metal. In three of six such cases, twice the effort found a top or products 0.3 to 0.4 eV lower (about half the lowest values' mean size). It moved medians by up to 0.4 eV (45% of their mean size) for H₂O, and by up to 1.9 eV (160%) for HBr in Al₂O₃, so a large molecule's typical values in a dense film mean little.", "definitions": "The molecule H–Y splits across one of the film's bonds M–X, to give M–Y and X–H. Here M is Sn, X is O, and Y is the molecule's F. At a metal, Y usually ends among several cations, of which M is only one and needn't be the nearest, so a film's different bonds can give much the same products. Energies over the free gas include the strain of making room in a cell of fixed volume, which a surface would spare, and which can outweigh the bonds' own energies in a dense film or for a large molecule. The molecule reacts alone, inside the film. A second molecule, a surface, a charge or a radical can lower the barrier greatly. Other reactions, as where H goes to an atom that isn't bonded to M, weren't searched, and may be easier or end lower. These products too may lie lower once they have moved further apart. The top is the path's highest saddle, and the barrier counts from the lowest minimum found before it, which is usually the intact molecule near the bond or bound to M. Its way through the film to that minimum isn't included, and may be the slower step. The potential also proposed other forms of the molecule and of the products near the path's two ends, and the ways between those and the path weren't followed. The energy of reaction is that of the products' lowest form found. Where the film relaxed lower once the gas was taken away, energies count from that. Rates are for one bond, by harmonic transition-state theory, with no tunnelling or back reaction. Only the molecule, M, X and X's own H vibrate, none more softly than 60 cm⁻¹. A prefactor goes with the barrier as given, and so holds the zero-point term. The rate at 1 bar is the rate once there times the chance that a molecule is there, in equilibrium with an ideal gas, and free energies have each gas at 1 bar. The film needn't last at these temperatures.", "search": "The cells have 237 such bonds. The potential searched 16 at random, and 16 more whose tops or products were their cell's lowest in a quicker look at the rest. At the random ones it found products that didn't last at 5, the molecule falling apart once it was put there at 5, the molecule splitting at another bond first at 4, no path at 1 and a saddle at 1. Those counts aren't DFT's. At each bond with a barrier the potential then tried eight more poses of the intact molecule, and any in which the film had moved far or settled was passed over. DFT relaxed the lowest if it looked likely to add at least 0.08 eV and a tenth to the barrier, beyond any lasting change of the film at the path's start. ", "summary_eV": {"the lowest top over the free gas": {"r²SCAN+rVV10": -0.12, "r²SCAN": 0.12, "rev-vdW-DF2": 0.11, "PBE0-D3(BJ)": 0.16, "note": "Of the 6 bonds studied, the molecule falls apart with no barrier once it's put there at 4 and splits at another bond first at 1. The lowest start with no barrier lies about 0.1 eV over the free gas, in r²SCAN+rVV10. By the potential, the molecule splits at another bond first at 4 of 16 random bonds, so it may have easier ways to react. M and X stay bonded. It isn't known whether the film goes back to what it was once the gas is taken away."}, "the barrier at the bond with the lowest top": {"r²SCAN+rVV10": 0.25, "r²SCAN": 0.25, "rev-vdW-DF2": 0.26, "PBE0-D3(BJ)": 0.3, "note": "Of the 6 bonds studied, the molecule falls apart with no barrier once it's put there at 4 and splits at another bond first at 1. By the potential, the molecule splits at another bond first at 4 of 16 random bonds, so it may have easier ways to react. M and X stay bonded. It isn't known whether the film goes back to what it was once the gas is taken away."}, "the lowest energy of reaction": {"r²SCAN+rVV10": -1.05, "r²SCAN": -0.83, "rev-vdW-DF2": -0.7, "PBE0-D3(BJ)": -0.89, "note": "M and X stay bonded."}, "a typical top over the free gas": {"note": "Of the 3 typical bonds studied, the molecule falls apart with no barrier once it's put there at 3."}, "a typical barrier": {"note": "None is given at a metal, where it would mostly measure dragging a bound molecule from another cation to a crowded bond."}, "a typical energy of reaction": {"r²SCAN+rVV10": -0.44, "r²SCAN": -0.21, "rev-vdW-DF2": -0.12, "PBE0-D3(BJ)": -0.11, "note": "It's over 3 bonds. The potential found a path of this reaction's own at only 6 of 16 random bonds. M and X stay bonded at 3 of them. A doubt at one of them: With the gas taken from the path's start, the film relaxes to a form 0.84 eV over its first, so energies over the bare film may be too high by as much. A doubt at one of them: With the gas taken from the path's start, the film relaxes to a form 0.62 eV over its first, so energies over the bare film may be too high by as much. A doubt at one of them: With the gas taken from the path's start, the film relaxes to a form 1.37 eV over its first, so energies over the bare film may be too high by as much."}}, "methods_agree_on": {"the sign of the lowest energy of reaction": true, "the sign of a typical energy of reaction": true, "the order of their energies of reaction": false}, "bonds": [{"cell": 1, "atoms_M_and_X": [66, 21], "chosen_for": "being typical", "no_result": "r²SCAN+rVV10 gave no result here. The products fell back."}, {"cell": 1, "atoms_M_and_X": [81, 17], "chosen_for": "a low top", "outcome": "The path has one saddle. The barrier counts from another minimum of the molecule's, which lies 0.17 eV under the path's start. With the rest of the film held, the reacting atoms have no unstable vibration at the top, so their softest stands in for it, and any rate is rougher. M and X stay bonded in the products.", "over_the_free_gas_and_the_bare_film_eV": {"before the top": {"r²SCAN+rVV10": -0.37, "r²SCAN": -0.14, "rev-vdW-DF2": -0.15, "PBE0-D3(BJ)": -0.13}, "top": {"r²SCAN+rVV10": -0.12, "r²SCAN": 0.12, "rev-vdW-DF2": 0.11, "PBE0-D3(BJ)": 0.16}, "products": {"r²SCAN+rVV10": -0.16, "r²SCAN": 0.07, "rev-vdW-DF2": 0.14, "PBE0-D3(BJ)": 0.11}}, "barrier_eV": {"r²SCAN+rVV10": 0.25, "r²SCAN": 0.25, "rev-vdW-DF2": 0.26, "PBE0-D3(BJ)": 0.3}, "r²SCAN+rVV10": {"zero-point_energies_to_add_eV": {"before the top": 0.07, "top": 0.02, "products": 0.1}, "bare_film": {"M's_neighbours_Å": "O 2.02, O 2.03, O 2.05, O 2.12, O 2.15, O 2.29", "X's_neighbours_Å": "Sn 2.05, Sn 2.08, Sn 2.15", "angles_at_X_from_M_degrees": [109, 144], "distances_Å": {"M–X": 2.05}, "Bader_charges": {"M": 2.55, "X": -1.3}, "gap_at_Γ_eV": {"r²SCAN+rVV10": 1.24, "PBE0-D3(BJ)": 3.16}}, "before the top": {"distances_Å": {"M–X": 2.04, "M–Y": 2.86, "Y–H": 1.01, "X–H": 3.36}, "Bader_charges": {"M": 2.56, "X": -1.28, "Y": -0.81, "H": 0.73}, "Y's_neighbours_Å": "H 1.01", "gap_at_Γ_eV": {"r²SCAN+rVV10": 1.25, "PBE0-D3(BJ)": 3.16}}, "top": {"distances_Å": {"M–X": 2.16, "M–Y": 2.74, "Y–H": 1.27, "X–H": 1.12}, "Bader_charges": {"M": 2.54, "X": -1.33, "Y": -0.79, "H": 0.67}, "gap_at_Γ_eV": {"r²SCAN+rVV10": 1.24, "PBE0-D3(BJ)": 3.13}}, "products": {"distances_Å": {"M–X": 2.19, "M–Y": 2.52, "Y–H": 1.84, "X–H": 1.0}, "Bader_charges": {"M": 2.56, "X": -1.31, "Y": -0.8, "H": 0.66}, "Y's_neighbours_Å": "Zn 2.06, Zn 2.26, Sn 2.52", "other_bonds_changed": {"made": {"Zn–F(Y)": 1}}, "gap_at_Γ_eV": {"r²SCAN+rVV10": 1.22, "PBE0-D3(BJ)": 3.12}}, "atoms_about_M_at_the_top_Å": "Sn(M) 0.00 0.00 0.00; O 0.88 -1.12 -1.43; O -1.31 1.50 -0.35; O 1.28 1.39 -0.96; O -0.16 -1.91 1.00; O(X) 0.04 0.82 2.00; O -1.84 -0.89 -0.79; H(H) -0.93 0.27 2.14; O 2.36 -0.60 1.00; F(Y) -2.06 -0.18 1.80; Zn -2.20 -2.12 0.80; Zn -3.15 0.54 -0.37; Sn 2.15 0.66 2.62; O -0.05 3.69 1.63; O 1.71 -1.04 3.54; Sn -0.62 2.54 3.29; O -2.42 2.63 2.26; O -1.11 -1.38 4.13; O 1.21 1.89 4.10; O -4.55 0.74 0.99; O -3.62 -2.31 2.17; O -1.43 1.41 4.72; Zn -2.98 -1.73 4.00", "rates": {"25 °C": {"log10_prefactor_per_s": 13.4, "log10_rate_once_there_per_s": 9.1, "log10_rate_at_1_bar_per_s": 7.3, "its_range_over_the_methods": [2.5, 7.3], "free_energy_of_reaction_eV": 0.36}, "400 °C": {"log10_prefactor_per_s": 13.0, "log10_rate_once_there_per_s": 11.1, "log10_rate_at_1_bar_per_s": 6.0, "its_range_over_the_methods": [3.8, 6.0], "free_energy_of_reaction_eV": 0.93}, "900 °C": {"log10_prefactor_per_s": 12.9, "log10_rate_once_there_per_s": 11.8, "log10_rate_at_1_bar_per_s": 5.7, "its_range_over_the_methods": [4.4, 5.7], "free_energy_of_reaction_eV": 1.67}}}, "doubts": ["It isn't known whether the film goes back to what it was once the gas is taken away."]}, {"cell": 2, "atoms_M_and_X": [66, 27], "chosen_for": "a low top", "outcome": "Once put beside the bond, the molecule falls apart with no barrier. It was let go from a structure that the potential had relaxed with the molecule held together, which is no minimum, and which r²SCAN+rVV10 at 400 eV puts about 0.1 eV over the free gas. The products' lowest form is 0.10 eV under the path's own end. The products' relaxation stopped short of convergence, with a largest force of 0.05 eV/Å. M and X stay bonded in the products.", "over_the_free_gas_and_the_bare_film_eV": {"products": {"r²SCAN+rVV10": -0.37, "r²SCAN": -0.15, "rev-vdW-DF2": -0.05, "PBE0-D3(BJ)": -0.14}}, "r²SCAN+rVV10": {"zero-point_energies_to_add_eV": {"products": 0.11}, "bare_film": {"M's_neighbours_Å": "O 1.97, O 2.00, O 2.05, O 2.07, O 2.07", "X's_neighbours_Å": "Sn 2.00, Zn 2.01, Sn 2.07", "angles_at_X_from_M_degrees": [126, 132], "distances_Å": {"M–X": 2.0}, "Bader_charges": {"M": 2.49, "X": -1.28}, "gap_at_Γ_eV": {"r²SCAN+rVV10": 1.22, "PBE0-D3(BJ)": 3.13}}, "products": {"distances_Å": {"M–X": 2.12, "M–Y": 2.15, "Y–H": 2.96, "X–H": 0.98}, "Bader_charges": {"M": 2.56, "X": -1.29, "Y": -0.8, "H": 0.63}, "Y's_neighbours_Å": "Sn 2.15, Zn 2.20, Zn 2.35", "gap_at_Γ_eV": {"r²SCAN+rVV10": 1.24, "PBE0-D3(BJ)": 3.15}}, "atoms_about_M_in_the_products_Å": "Sn(M) 0.00 0.00 0.00; O 0.92 0.34 -1.75; O -1.54 -1.30 0.29; O -1.39 1.44 -0.47; O 0.84 1.74 0.79; O(X) 1.61 -1.30 0.45; F(Y) 0.08 -0.29 2.12; H(H) 2.39 -0.73 0.32; Zn -1.28 -2.02 2.13; O -1.96 1.48 2.07; Zn 2.15 -1.30 2.59; O 3.20 0.32 2.05; Sn 2.23 -3.22 -0.28; O 2.50 -2.27 -2.09; O 3.91 0.17 -1.41; O 0.43 -2.57 3.24; O -2.52 -1.02 3.20; O 3.96 -2.41 0.43; O 1.84 -4.11 1.42; O -0.33 0.16 4.96; Sn 5.15 -0.98 -0.24", "rates": {"25 °C": {"free_energy_of_reaction_eV": 0.16}, "400 °C": {"free_energy_of_reaction_eV": 0.75}, "900 °C": {"free_energy_of_reaction_eV": 1.5}}}}, {"cell": 2, "atoms_M_and_X": [68, 7], "chosen_for": "low products", "outcome": "By the potential, the molecule splits at another bond first, so only these products are given, as DFT relaxed them from the potential's. M and X stay bonded in the products.", "over_the_free_gas_and_the_bare_film_eV": {"products": {"r²SCAN+rVV10": -1.05, "r²SCAN": -0.83, "rev-vdW-DF2": -0.7, "PBE0-D3(BJ)": -0.89}}, "r²SCAN+rVV10": {"zero-point_energies_to_add_eV": {"products": 0.11}, "bare_film": {"M's_neighbours_Å": "O 1.96, O 1.97, O 2.03, O 2.03, O 2.25", "X's_neighbours_Å": "Sn 2.03, Sn 2.05, Sn 2.26", "angles_at_X_from_M_degrees": [114, 144], "distances_Å": {"M–X": 2.03}, "Bader_charges": {"M": 2.46, "X": -1.28}, "gap_at_Γ_eV": {"r²SCAN+rVV10": 1.22, "PBE0-D3(BJ)": 3.13}}, "products": {"distances_Å": {"M–X": 2.06, "M–Y": 2.22, "Y–H": 3.4, "X–H": 1.01}, "Bader_charges": {"M": 2.55, "X": -1.34, "Y": -0.79, "H": 0.67}, "Y's_neighbours_Å": "Sn 2.10, Sn 2.22", "other_bonds_changed": {"made": {"O–Sn(M)": 1, "Sn–F(Y)": 1}, "parted": {"O(X)–Sn": 1, "O–Sn(M)": 1}}, "gap_at_Γ_eV": {"r²SCAN+rVV10": 1.37, "PBE0-D3(BJ)": 3.3}}, "atoms_about_M_in_the_products_Å": "Sn(M) 0.00 0.00 0.00; O -1.85 -0.25 -0.67; O 0.60 1.95 0.14; O 1.07 -0.82 -1.55; O(X) -0.59 0.07 1.97; O 1.79 -0.77 0.82; F(Y) -0.38 -2.03 0.82; H(H) -0.71 1.02 2.29; O -0.69 1.77 -2.30; Sn -0.39 -1.77 2.91; O -0.96 2.48 2.52; Sn -0.66 3.53 0.84; O 1.04 -3.62 -0.55; O 1.44 -0.95 3.56; O -2.03 -3.51 -0.80; O -2.29 -2.50 2.48; O -2.96 0.16 3.40; O 0.57 -3.54 2.98; Zn 0.68 2.38 4.04; Sn -2.37 2.12 3.87; O -0.74 1.49 4.92", "rates": {"25 °C": {"free_energy_of_reaction_eV": -0.52}, "400 °C": {"free_energy_of_reaction_eV": 0.08}, "900 °C": {"free_energy_of_reaction_eV": 0.85}}}}, {"cell": 2, "atoms_M_and_X": [68, 14], "chosen_for": "being typical", "outcome": "Once put beside the bond, the molecule falls apart with no barrier. It was let go from a structure that the potential had relaxed with the molecule held together, which is no minimum, and which r²SCAN+rVV10 at 400 eV puts about 0.6 eV over the free gas. The products' lowest form is 0.37 eV under the path's own end. M and X stay bonded in the products.", "over_the_free_gas_and_the_bare_film_eV": {"products": {"r²SCAN+rVV10": -0.83, "r²SCAN": -0.61, "rev-vdW-DF2": -0.45, "PBE0-D3(BJ)": -0.61}}, "r²SCAN+rVV10": {"zero-point_energies_to_add_eV": {"products": 0.12}, "bare_film": {"M's_neighbours_Å": "O 1.96, O 1.97, O 2.03, O 2.03, O 2.25", "X's_neighbours_Å": "Sn 1.96, Zn 1.97, Zn 2.06", "angles_at_X_from_M_degrees": [110, 112], "distances_Å": {"M–X": 1.96}, "Bader_charges": {"M": 2.46, "X": -1.24}, "gap_at_Γ_eV": {"r²SCAN+rVV10": 1.22, "PBE0-D3(BJ)": 3.13}}, "products": {"distances_Å": {"M–X": 2.06, "M–Y": 1.99, "Y–H": 3.35, "X–H": 0.99}, "Bader_charges": {"M": 2.59, "X": -1.28, "Y": -0.77, "H": 0.62}, "Y's_neighbours_Å": "Zn 1.94, Sn 1.99", "other_bonds_changed": {"made": {"O–Zn": 1, "Zn–F(Y)": 1}, "parted": {"O–Zn": 1, "O(X)–Zn": 1}}, "gap_at_Γ_eV": {"r²SCAN+rVV10": 1.31, "PBE0-D3(BJ)": 3.22}}, "atoms_about_M_in_the_products_Å": "Sn(M) 0.00 0.00 0.00; O 0.79 1.77 0.43; F(Y) -1.19 -1.31 -0.92; O 0.53 -0.80 1.79; O(X) -1.85 0.23 0.87; O 1.53 -1.06 -0.92; O -0.48 1.31 -1.78; H(H) -1.64 0.80 1.65; Zn 1.06 -1.61 -2.70; Zn -3.28 1.21 -0.21; O -0.82 2.05 2.72; Sn -0.46 3.29 1.18; O -2.18 2.92 0.16; Zn -1.98 -2.33 -2.37; O -0.31 -3.06 -2.82; O -2.29 -0.71 -3.56; O -1.74 -3.94 -0.52; O -2.50 -0.26 3.62; Sn -3.51 -1.38 2.33; O -4.41 0.20 1.39; Sn -2.13 1.73 4.17", "rates": {"25 °C": {"free_energy_of_reaction_eV": -0.3}, "400 °C": {"free_energy_of_reaction_eV": 0.25}, "900 °C": {"free_energy_of_reaction_eV": 0.98}}}, "doubts": ["Some of these results are doubtful; see the notes after them."], "notes_on_the_results": {"doubts": ["With the gas taken from the path's start, the film relaxes to a form 0.84 eV over its first, so energies over the bare film may be too high by as much."]}}, {"cell": 2, "atoms_M_and_X": [75, 63], "chosen_for": "being typical", "outcome": "Once put beside the bond, the molecule falls apart with no barrier. It was let go from a structure that the potential had relaxed with the molecule held together, which is no minimum, and which r²SCAN+rVV10 at 400 eV puts about 1.3 eV over the free gas. The products' lowest form is 0.28 eV under the path's own end. M and X stay bonded in the products.", "over_the_free_gas_and_the_bare_film_eV": {"products": {"r²SCAN+rVV10": -0.15, "r²SCAN": 0.08, "rev-vdW-DF2": 0.09, "PBE0-D3(BJ)": 0.28}}, "r²SCAN+rVV10": {"zero-point_energies_to_add_eV": {"products": 0.12}, "bare_film": {"M's_neighbours_Å": "O 2.01, O 2.03, O 2.04, O 2.11, O 2.13, O 2.31", "X's_neighbours_Å": "Sn 2.04, Sn 2.07, Zn 2.23", "angles_at_X_from_M_degrees": [127, 128], "distances_Å": {"M–X": 2.04}, "Bader_charges": {"M": 2.52, "X": -1.26}, "gap_at_Γ_eV": {"r²SCAN+rVV10": 1.22, "PBE0-D3(BJ)": 3.13}}, "products": {"distances_Å": {"M–X": 2.18, "M–Y": 2.06, "Y–H": 3.31, "X–H": 0.99}, "Bader_charges": {"M": 2.55, "X": -1.32, "Y": -0.78, "H": 0.64}, "Y's_neighbours_Å": "Sn 2.06, Sn 2.20", "other_bonds_changed": {"made": {"O–Zn": 5, "O–Sn": 3, "Sn–F(Y)": 1}, "parted": {"O–Zn": 5, "O–Sn": 2, "O–Sn(M)": 1}}, "gap_at_Γ_eV": {"r²SCAN+rVV10": 1.07, "PBE0-D3(BJ)": 2.97}}, "atoms_about_M_in_the_products_Å": "Sn(M) 0.00 0.00 0.00; O 1.66 -0.85 0.68; O -1.57 0.01 -1.29; O 0.93 -0.10 -1.82; F(Y) -1.40 0.68 1.35; O 0.43 2.04 0.37; O(X) -1.13 -1.74 0.68; H(H) -0.67 -2.53 1.04; O 0.79 0.40 2.77; Zn -1.46 -2.07 -1.56; Sn -0.11 2.15 2.38; Zn -2.99 1.37 -0.82; O 0.21 -3.02 -1.69; Zn 1.86 -2.47 1.73; Sn -3.32 -1.77 1.12; O -3.92 0.00 0.32; O -2.66 2.91 0.71; O -3.20 -2.52 -0.89; O 0.47 -3.83 1.61; Zn 0.90 -4.16 -0.33; O -1.70 1.94 3.55; O -3.24 -0.73 2.89; Zn -1.45 -3.05 3.47; O -2.80 -3.44 2.18", "rates": {"25 °C": {"free_energy_of_reaction_eV": 0.39}, "400 °C": {"free_energy_of_reaction_eV": 0.99}, "900 °C": {"free_energy_of_reaction_eV": 1.76}}}, "doubts": ["Some of these results are doubtful; see the notes after them."], "notes_on_the_results": {"doubts": ["With the gas taken from the path's start, the film relaxes to a form 0.62 eV over its first, so energies over the bare film may be too high by as much."]}}, {"cell": 2, "atoms_M_and_X": [84, 18], "chosen_for": "being typical", "outcome": "Once put beside the bond, the molecule falls apart with no barrier. It was let go from a structure that the potential had relaxed with the molecule held together, which is no minimum, and which r²SCAN+rVV10 at 400 eV puts about 1.3 eV over the free gas. M and X stay bonded in the products.", "over_the_free_gas_and_the_bare_film_eV": {"products": {"r²SCAN+rVV10": -0.35, "r²SCAN": -0.11, "rev-vdW-DF2": 0.0, "PBE0-D3(BJ)": 0.0}}, "r²SCAN+rVV10": {"zero-point_energies_to_add_eV": {"products": 0.12}, "bare_film": {"M's_neighbours_Å": "O 1.99, O 2.03, O 2.04, O 2.08, O 2.18, O 2.20", "X's_neighbours_Å": "Zn 2.05, Zn 2.05, Sn 2.08, Sn 2.12", "angles_at_X_from_M_degrees": [100, 102, 129], "distances_Å": {"M–X": 2.08}, "Bader_charges": {"M": 2.52, "X": -1.29}, "gap_at_Γ_eV": {"r²SCAN+rVV10": 1.22, "PBE0-D3(BJ)": 3.13}}, "products": {"distances_Å": {"M–X": 2.17, "M–Y": 2.51, "Y–H": 2.0, "X–H": 0.98}, "Bader_charges": {"M": 2.55, "X": -1.26, "Y": -0.8, "H": 0.62}, "Y's_neighbours_Å": "Sn 2.10, Zn 2.12, Sn 2.51", "other_bonds_changed": {"made": {"O(X)–Zn": 2, "O–Sn": 1, "O–Zn": 3, "Sn–F(Y)": 1, "Zn–F(Y)": 1}, "parted": {"O–Zn": 2, "O(X)–Sn": 1, "O(X)–Zn": 2}}, "gap_at_Γ_eV": {"r²SCAN+rVV10": 1.12, "PBE0-D3(BJ)": 3.05}}, "atoms_about_M_in_the_products_Å": "Sn(M) 0.00 0.00 0.00; O 1.07 1.69 0.22; O -1.81 0.51 -0.79; O -0.31 -1.86 -0.87; O -1.13 0.26 1.73; O(X) 0.92 -1.08 1.64; O 0.80 0.30 -2.14; F(Y) 2.28 -0.98 -0.39; H(H) 1.72 -1.61 1.43; Zn -0.30 -2.70 1.93; Zn 1.47 -2.76 -1.19; Zn 1.99 0.30 2.90; Sn 2.86 -0.26 -2.27; O 3.49 0.56 1.54; O 0.80 -3.83 0.69; O 2.36 -2.10 -2.87; O 0.54 -0.67 4.29; Zn 4.07 -1.25 1.66; O 2.97 -2.67 2.43; O 3.34 -3.59 -0.53; O 4.68 -0.84 -1.55; Sn 2.63 -4.33 1.31", "rates": {"25 °C": {"free_energy_of_reaction_eV": 0.19}, "400 °C": {"free_energy_of_reaction_eV": 0.76}, "900 °C": {"free_energy_of_reaction_eV": 1.5}}}, "doubts": ["Some of these results are doubtful; see the notes after them."], "notes_on_the_results": {"doubts": ["With the gas taken from the path's start, the film relaxes to a form 1.37 eV over its first, so energies over the bare film may be too high by as much."]}}], "run_times": ["a relaxation of the film alone, in VASP, with no result: 4,453 s on 16 vCPUs (Intel Xeon).", "r²SCAN+rVV10 relaxation of the film alone, in VASP, 2 runs (105 atoms): 911 to 3,166 s each on 16 vCPUs (AMD EPYC).", "a search for the reaction's paths with the learned potential PET-MAD and D3(BJ), 2 runs (107 atoms): 8,544 to 11,322 s each on 8 vCPUs (AMD EPYC).", "r²SCAN+rVV10 search for the saddle and its two sides, in VASP, with the learned potential PET-MAD choosing the steps, 6 runs (107 atoms): 2,085 to 18,120 s each on 16 vCPUs (AMD EPYC).", "r²SCAN+rVV10 relaxation of the products, in VASP, with the learned potential PET-MAD choosing the steps, 8 runs (107 atoms): 486 to 5,362 s each on 16 vCPUs (AMD EPYC, Intel Xeon).", "r²SCAN+rVV10 relaxation of the film once the gas is taken out, in VASP, with the learned potential PET-MAD choosing the steps, 7 runs (105 atoms): 1,919 to 3,563 s each on 16 vCPUs (AMD EPYC, Intel Xeon).", "a search for the molecule's other poses with the learned potential PET-MAD and D3(BJ) (107 atoms): 91 s on 4 vCPUs (AMD EPYC).", "r²SCAN+rVV10 relaxation of the intact molecule, in VASP, with the learned potential PET-MAD choosing the steps (107 atoms): 2,358 s on 16 vCPUs (AMD EPYC).", "single points in r²SCAN+rVV10, then rev-vdW-DF2, then r²SCAN, then PBE0-D3(BJ), in VASP, 11 runs (2 to 107 atoms): 238 to 12,058 s each on 16 vCPUs (AMD EPYC, Intel Xeon).", "r²SCAN+rVV10 vibrations of the reacting atoms, by finite differences, in VASP, 14 runs (105 to 107 atoms): 1,974 to 11,794 s each on 16 vCPUs (AMD EPYC, Intel Xeon).", "r²SCAN+rVV10 single points with no spin, opposed spins and as a triplet, in VASP, 7 runs (107 atoms): 1,333 to 2,727 s each on 16 vCPUs (AMD EPYC).", "r²SCAN+rVV10 relaxation and vibrations of the free gas, in VASP (2 atoms): 341 s on 16 vCPUs (Intel Xeon)."]}